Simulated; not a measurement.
{"formula": "RbPaSe2Cl", "space_group": "P2_1/m", "property": "electric field gradients and quadrupole couplings", "method": {"name": "r²SCAN+rVV10", "program": "dft", "known_error": "In our tests on 74 crystals, none a known magnet or with a U, 83 quadrupole couplings lay typically 10% from the measured ones, but small ones can be far off, and in four salts with nearly degenerate d orbitals Fe's Mössbauer splittings were mostly 1.6 to 3 times too large."}, "notes": ["The gradients are for atoms at rest. Vzz is the tensor's principal value of largest size. A coupling is the size of eQVzz/h, for the isotope's tabulated quadrupole moment Q (Stone, IAEA, INDC(NDS)-0833, 2021). A site's number counts its element's sites in the structure's order.", "Spin–orbit coupling is left out, which can move the gradients at and beside Pa. In our tests it moved some heavy elements' by next to nothing, and Bi's in Bi₂Se₃ by over half.", "The gradients are those of the magnetic state, whose order, uneven filling of the orbitals or slight distortion can give a site a gradient or an asymmetry that the structure's symmetry forbids. Where it makes a site's atoms differ, the largest is given. An NQR line leaves out the hyperfine field of that order, which would split it.", "The remaining notes are on the crystal's structure and ground state.", "Few compounds of Pa have been made, so a missing competing phase is likelier than usual.", "A partly filled 5f shell has several states in r²SCAN, and a calculation can end in one that is up to 0.1 eV per atom above the lowest, with another gap and another ranking of the magnetic orders.", "r²SCAN puts the filled 5f levels of protactinium too high and the empty ones too low, so the real gap may be much wider than r²SCAN's.", "With spin–orbit coupling a gap in r²SCAN+rVV10 is usually too narrow, so it needn't be nearer the real one than the gap without.", "r²SCAN+rVV10 can choose the wrong magnetic order, or give one to a crystal that really has none."], "caution": "The crystal's structure or ground state is in some doubt; see the notes after the results.", "values": {"sites": {"Rb": {"Vzz_1e21_V_per_m2": -2.15, "asymmetry": 0.22, "isotope": "87Rb", "quadrupole_coupling_size_MHz": 6.95, "highest_NQR_line_MHz": 3.5}, "Pa": {"Vzz_1e21_V_per_m2": null}, "Se1": {"Vzz_1e21_V_per_m2": 0.69, "asymmetry": 0.45}, "Se2": {"Vzz_1e21_V_per_m2": -1.26, "asymmetry": 0.03}, "Cl": {"Vzz_1e21_V_per_m2": 3.39, "asymmetry": 0.15, "Vzz_axis": "towards a neighbouring Pa", "isotope": "35Cl", "quadrupole_coupling_size_MHz": 6.71, "highest_NQR_line_MHz": 3.37}}}, "structure": {"cell": {"a": 9.093, "b": 4.239, "c": 9.092, "beta": 103.46}, "sites": [["Rb", "2e", 0.235, 0.25, 0.318], ["Pa", "2e", 0.3389, 0.25, 0.8245], ["Se", "2e", 0.6339, 0.25, 0.3709], ["Se", "2e", 0.664, 0.25, 0.9553], ["Cl", "2e", 0.0399, 0.25, 0.7488]], "relaxed_in": "r²SCAN+rVV10", "starting_structure": "a calculated one from the Alexandria database"}, "ground_state": {"method": "r²SCAN+rVV10", "program": "dft", "energy_above_hull_meV_per_atom": 45, "magnetic_order": "antiferromagnetic", "kind_of_order_is_decided_in_this_method": false}, "notes_on_the_results": {"notes": ["In 10²¹ V/m², Vzz comes out as +10.1 (asymmetry 0.35) at Pa. That isn't given as a value, since the f shell may be partly filled, and this calculation can't be relied on for which of its orbitals are filled.", "By Löwdin's projections, Cl's p orbital along the axis of Vzz holds 1.76 electrons, and the two across it 1.86 each on average. These counts move charge from anions to cations, so they compare only between sites with like neighbours, and to about 0.03 electron. In our tests an imbalance of under 0.2 electron followed the gradient poorly.", "The remaining notes are on the crystal's structure and ground state.", "The ground state's moments on protactinium are the spins alone, without the orbital moments that spin–orbit coupling brings. The real moments on protactinium, and their order, may be quite different, or they may vanish.", "The magnetic order is undecided, since the lowest states are too close to rank with confidence."]}, "run_times": {"this_property": ["r²SCAN+rVV10 single point with electric field gradients (20 atoms, 64 k-points, spin-polarised): 4.7 min on 16 vCPUs (Intel Xeon).", "r²SCAN+rVV10 single point (20 atoms, 64 k-points, spin-polarised): 4.6 min on 16 vCPUs (Intel Xeon).", "Together these used 2.5 vCPU-hours."]}}